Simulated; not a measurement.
{"formula": "CaBO2(OH)", "space_group": "P2_1/c", "property": "orbital make-up of the electronic states", "method": {"name": "r²SCAN, with Löwdin's projections of the states", "program": "our DFT code", "known_error": "In our tests on 61 crystals, our DFT code and VASP agreed within 0.05 eV on a centre and 1 point on a share nine times in ten, but another choice of orbitals often changes a share by 10 to 60% of itself, and typically moves a centre by 0.1 eV, or by 0.3 for an early metal's d and 0.7 for a metal's p."}, "notes": ["Our DFT code projects the states on free atoms' orbitals, made orthogonal by Löwdin's method, and our own script averages over energy, so counts and shares are approximate.", "A shell's centre is the mean energy of the middle 80% of its filled states, over all its element's atoms, and its marks are the means around their 10% and 90% points. Its count includes its share of the bonds, so a formally empty shell has one too.", "What a shell has below the lowest energy that is counted, as in the 2s bands of N, O and F, is left out, so its count can be short.", "Energies are from the valence-band top, and states are counted down to −12 eV. A shell may have gaps between its marks, so its centre is a mean and needn't be a level. Weight in a distant band can pull a mark far out, and the centre too.", "The shares of the highest filled and the lowest empty state are means over any states that are degenerate with them. Those within 0.3 eV can differ, since a flatter band nearby can outweigh that state.", "The empty d shell of Ca is projected on for the shares, and not for the counts.", "The d shell of Ca is wide enough to take in part of the neighbours' states, so its weight in the filled states can be too high.", "The remaining notes are on the crystal's structure and ground state.", "The gap in r²SCAN is typically 20 to 30% too narrow, by our tests."], "caution": "Some of these results are doubtful; see the notes after them.", "structure": {"cell": {"a": 3.549, "b": 9.538, "c": 8.035, "beta": 110.96}, "sites": [["Ca", "4e", 0.0787, 0.0073, 0.2881], ["H", "4e", 0.2032, 0.7379, 0.6481], ["B", "4e", 0.2886, 0.2369, 0.0748], ["O", "4e", -0.0085, 0.1679, 0.9318], ["O", "4e", 0.3104, 0.1204, 0.5738], ["O", "4e", 0.4793, 0.6534, 0.2903]], "relaxed_in": "r²SCAN", "starting_structure": "a calculated one from the Materials Project"}, "values": {"filled_shells": {"H 1s": {"electrons_per_atom": 0.4, "centre_eV": -6.51, "lower_mark_eV": -7.6, "upper_mark_eV": -3.0}, "B 2p": {"electrons_per_atom": 1.1, "centre_eV": -3.93, "lower_mark_eV": -6.2, "upper_mark_eV": -2.7}, "O 2p": {"electrons_per_atom": 5.1, "centre_eV": -2.46, "lower_mark_eV": -5.8, "upper_mark_eV": -0.5}}, "shares_within_0.3_eV_of_the_valence_band_top_percent": {"O 2p": 95, "Ca 3d": 3, "the rest": 2}, "shares_within_0.3_eV_of_the_conduction_band_bottom_percent": {"Ca 3d": 10, "H 1s": 5, "O 2p": 2, "B 2p": 1, "the rest": 83}, "shares_of_the_highest_filled_state_percent": {"O 2p": 96, "Ca 3d": 2, "the rest": 1}, "shares_of_the_lowest_empty_state_percent": {"Ca 3d": 9, "H 1s": 4, "B 2p": 1, "the rest": 86}}, "ground_state": {"method": "r²SCAN", "program": "our DFT code", "energy_above_hull_meV_per_atom": 0, "magnetic_order": "none"}, "notes_on_the_results": {"notes": ["The rest of the states lies in shells that aren't named, such as most elements' outer s, or in no orbital, as between the atoms. At the conduction-band bottom it is so large that the named shells are a poor description. Most metals' empty p shells aren't projected on, so their neighbours' counts and shares take in part of that weight.", "The remaining notes are on the crystal's structure and ground state.", "Learned potentials relaxed some other structures of this formula and put them higher, and DFT didn't calculate them, so one may still be lower."]}, "run_times": {"this_property": ["Our DFT code, r²SCAN single point with density of states, 2 runs (24 atoms, 84 k-points, 768-point k-mesh for the density of states): 34 to 37 s each on 16 vCPUs (AMD EPYC).", "Of these, the runs added for the analysis of the shells (methods run: r²SCAN) used 9.1 vCPU-minutes.", "Of these, the runs added for the analysis of the band edges (methods run: r²SCAN) used 9.9 vCPU-minutes.", "A calculation may also rest on runs that weren't added for it."]}}